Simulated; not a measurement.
{"formula": "MgScGaO4", "space_group": "Imma", "property": "point defect", "of": {"defect": "Sc vacancy"}, "method": {"name": "r²SCAN supercell at one k-point, searched from several starting structures in PBEsol, corrected for its size, and set against HSE06's band edges", "program": "VASP 6.6.1, with our DFT code for the band edges and the permittivity, and pydefect 0.10.1 for the correction", "known_error": "This sort of defect wasn't checked systematically, but donors' levels deeper than 0.1 eV were 0.4 eV from measured ones on average, and anion vacancies' 0.6 eV, and localised holes were up to 0.8 eV too deep; formation energies were 0.5 eV off for Schottky and Frenkel pairs, nearly all in halides, and a like calculation of neutral oxygen vacancies was 0.8 eV off."}, "notes": ["Charges from +3 to −3 were calculated, in a supercell of 84 atoms whose images lie 10.3 Å apart. There, at one mean-value k-point, away from Γ, VASP relaxed 56 defect structures with PBEsol, and then, with r²SCAN, the best at each charge that the defect held. A relaxation stops, often at its first step in the second functional, once it is predicted to gain under 4 meV more in the first or 8 meV in the second, and that gain is counted. One that runs out of steps may have up to 50 meV left. The size correction (after Kumagai and Oba) uses a static permittivity of 11.2 to 12.2 by axis.", "At a charge of −1 or above, the vacancy's holes can bond the anions around it in many ways. So further starting structures brought those anions together, or moved one towards the empty site. The most promising new structures, if any, were also relaxed in r²SCAN, and count where it finds them clearly lower. A still lower one isn't ruled out.", "The remaining notes are on the crystal's structure and ground state.", "The gap in r²SCAN is typically 20 to 30% too narrow, by our tests."], "caution": "Some of these results are doubtful; see the notes after them.", "values": {"host_band_gap_eV": 4.78, "stable_charges": null, "transition_levels": [{"charges": "-1/-2", "above_valence_band_eV": null, "below_conduction_band_eV": null}, {"charges": "-2/-3", "above_valence_band_eV": 2.88, "below_conduction_band_eV": 1.9, "kind": "hole localised at the defect"}], "formation_energy_with_fermi_level_at_valence_band_top_eV": {"+2": 4.05, "+1": 5.0, "-1": null, "-2": 8.15, "-3": 11.03}, "formation_energy_with_fermi_level_in_mid_gap_eV": 3.37, "growth_for_these_energies": {"favours_the_defect": "most", "chemical_potentials_from_elements_at_0_K_eV": {"Sc": -7.99}, "in_equilibrium_with": ["the phases into which the crystal would decompose, in its place", "O₂ gas at 1000 K and 1 bar", "solid Sc₂O₃ from the Materials Project"]}, "opposite_growth": {"chemical_potentials_from_elements_at_0_K_eV": {"Sc": -4.24}, "in_equilibrium_with": ["the phases into which the crystal would decompose, in its place", "elemental Ga", "solid MgO from the Materials Project", "solid Sc₂O₃ from the Materials Project", "solid MgGa₂O₄ from OQMD"], "adds_to_formation_energy_eV": 3.75}, "unpaired_electrons": {"-2": 1, "-3": 0}, "capture_of_a_carrier": {"charge_before": -2, "captures": "electron", "zero_phonon_line_eV": 1.9, "relaxation_energy_eV": 1.05, "mean_phonon_energy_meV": 60, "huang_rhys_factor": 17.5, "classical_barrier_to_nonradiative_capture_eV": 0.17, "emission_peak_if_radiative_eV": 0.85, "emission_width_at_300_K_eV": 0.65}}, "structure": {"cell": {"a": 5.943, "b": 6.068, "c": 8.454}, "sites": [["Mg", "4c", 0.25, 0.25, 0.25], ["Sc", "4a", 0, 0, 0], ["Ga", "4e", 0, 0.25, 0.6293], ["O", "8h", 0, 0.007, 0.2468], ["O", "8i", 0.2435, 0.25, 0.0031]], "relaxed_in": "r²SCAN", "starting_structure": "a calculated one from the Alexandria database"}, "ground_state": {"method": "r²SCAN", "program": "our DFT code", "energy_above_hull_meV_per_atom": 36, "magnetic_order": "none"}, "notes_on_the_results": {"notes": ["Aligned by the mean electrostatic potential, HSE06's valence-band top lies 0.77 eV below r²SCAN's, and its conduction-band bottom 0.38 eV above r²SCAN's, whose gap is 3.63 eV with the supercell's settings. Unless it is said below, a deep level stays put while those edges move, so its depth changes by that edge's shift.", "At the level (−2/−3) the hole is localised on a single O (one with 1 Ga and 2 Mg neighbours). Its energy is taken from the orbital that it empties, in the distorted cell with that orbital filled, since r²SCAN would spread it out, and moves with the valence-band top from r²SCAN to HSE06.", "At a charge of −3, its 6 nearest O (at first 2.09 Å away) move about 0.15 Å outwards. At a charge of +1, one O atom nearby moves 1.9 Å, into the empty site, and then has 2 O at 1.44 to 1.55 Å. At a charge of +2, with one unpaired electron and 74% of the atoms' spin on one O, one O atom nearby moves 2.2 Å, into the empty site, and then has 2 O at 1.49 Å. At a charge of −2 the defect has the localised hole. 84% of its orbital is on one O. The O's bond to Ga, of 1.79 Å, lengthens by 0.12 Å, and its 2 bonds to Mg, of 1.98 Å, lengthen by 0.14 Å.", "These energies put the crystal 36 meV per atom above its competing phases of other formulas, so it is taken as level with them, which narrows the chemical potentials' range or fixes them.", "At a charge of −2 the defect can capture an electron from the conduction-band bottom, which frees 1.90 eV. The atoms then move, by 1.8 amu^½ Å in mass-weighted distance, and give 1.05 eV to phonons, so the emission peaks at 0.85 eV. Of that relaxation, 0.30 eV is the correction for the cell's size, mostly for the ions' polarisation beyond it. The motion and its forces are only those within the cell. By the forces that set off that motion, the phonons' mean energy is 60 meV, and so the Huang–Rhys factor is 17. That makes the band 0.59 eV wide at half its height in the cold, and 0.65 eV at 300 K. The two states' parabolas cross 0.17 eV up, which is the classical barrier to capture without light. Any error in HSE06's gap passes into these energies. Stiff modes rule the phonons' mean energy, so the Huang–Rhys factor is a lower bound. In our tests in GaN, this method's emission peaks were 0.15 to 0.9 eV too low.", "These further numbers aren't settled. States at a charge of 0 and −1 aren't counted, since this method can't put a further, loosely held hole on the same footing as the trapped first one. If they are counted, then by r²SCAN's own states, at +3, +2, +1, 0, −1, −2 and −3, without the trapped one, (+2/0) lies 0.76 eV above the valence-band top, (0/−1) lies 1.24 eV above the valence-band top and (−1/−2) lies 1.91 eV above the valence-band top.", "With the Fermi level at the conduction-band bottom, Mg on Sc's site and a distant vacancy of Mg together cost 1.6 eV less, so there this vacancy may turn into such a pair. With the Fermi level at the valence-band top, Ga on Sc's site and a distant vacancy of Ga together cost 1.9 eV less, so there this vacancy may turn into such a pair. By this method a hole also traps itself in the perfect crystal, by 0.59 eV, so no more than the rest of its depth binds it to the defect. Whether a charge more positive than −1 is stable isn't known, since that turns on an energy that this method can't give.", "These numbers aren't settled, and are only for information. The charges that came out stable are +2, +1, −2 and −3. With the Fermi level at the valence-band top, the formation energy came out at 7.90 eV or less at a charge of −1. A bound isn't a run's energy, but that of the next charge with a weakly bound carrier added. Counted from the valence-band top, the runs put the level (+2/+1) at 0.95 eV and the level (+1/−2) at 1.05 eV.", "O₂ is taken as no richer than at 1000 K and 1 bar, and all else is at 0 K. With the Fermi level less than 1.10 eV below the conduction-band bottom its energy is below zero, so it would form until it had pushed the Fermi level back.", "The size correction reaches 2.2 eV, so the energy at a charge of −3 is less sure. Only the nearest neighbours are listed, so longer bonds may be left out. HSE06 often makes so wide a gap too narrow, by a few tenths of an eV or, in the widest, by over 2 eV, so levels may lie further from one edge or both than is given, and one just inside the true gap may be missed. The edges' error also passes into the formation energies of charged states, and of those with a shallow or localised carrier."]}, "run_times": {"this_property": ["Our DFT code, r²SCAN single point (14 atoms, 4×4×4 k-mesh): 8 s on 4 vCPUs (Intel Xeon).", "Our DFT code, HSE06 single point with band energies (14 atoms, 45 k-points, bands at 2 k-points): 18 s on 16 vCPUs (AMD EPYC).", "Our DFT code, r²SCAN single point with band energies (14 atoms, 5×5×5 k-mesh, bands at 4 k-points): 10 s on 4 vCPUs (Intel Xeon).", "Our DFT code, r²SCAN DFPT Γ-point phonons, permittivity and Born charges with their ground state (14 atoms, 4×4×4 k-mesh, further k-points of its own for the field's response): 21 s on 16 vCPUs (AMD EPYC).", "pydefect, finite-size charge corrections, 66 runs: 1 to 5 s each on 4 vCPUs, summing to 2.6 min.", "Its runs, timed or not, include those on the perfect crystal, and any on an element, but not those behind its hull of competing phases."]}}